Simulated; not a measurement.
{"formula": "CuI", "space_group": "F-43m", "property": "the optical frequencies, with the atoms that move in each", "method": {"name": "lattice dynamics at Γ, starting from the crystal as relaxed in rVV10", "program": "VASP 6.6.1", "run_in": "rVV10", "as_run": ["VASP calculated the vibrations at Γ from displacements in rVV10, for the relaxed crystal."], "in_general": "The harmonic frequencies at the zone centre of the primitive cell are calculated in the ground state's own method and magnetic order, for a metal or an insulator. They leave out the longitudinal shift, anharmonicity and the rest of the zone, so they can't show that a crystal is stable. Against 15 or more crystals' measurements, r²SCAN's and HSE06's highest frequency was typically 2 or 3% off, more if soft. Our DFT code gives the force constants, or VASP the forces on displaced atoms, from which our own scripts take them. The scripts impose the crystal's symmetry and the acoustic sum rule, and find the modes."}, "notes": ["VASP calculated the vibrations at Γ from displacements in rVV10, for the relaxed crystal."], "structure": {"cell": {"a": 6.1}, "sites": [["Cu", "4a", 0, 0, 0], ["I", "4c", 0.25, 0.25, 0.25]], "relaxed_in": "rVV10", "starting_structure": "a measured one from the Crystallography Open Database"}, "values": {"lowest_optical_vibration_at_Γ_in_cm⁻¹": 124, "highest_vibration_at_Γ_without_the_longitudinal_shift_in_cm⁻¹": 124}, "notes_on_the_results": {"notes": ["Optical vibrations at Γ in cm⁻¹: 124 (×3). Its kinetic energy is 67% Cu and 33% I. In a polar crystal these are the transverse frequencies.", "Each element's frequency in cm⁻¹, if one of its atoms moved in every primitive cell, all in step, with the other atoms held, as a root mean square over sites and directions: Cu 101 and I 71. The root mean square of all the frequencies at Γ, with the three acoustic ones as zero, is 87 cm⁻¹."]}, "run_times": {"this_calculation": ["VASP, rVV10 forces in one displaced cell for Γ phonons, 4 runs (2 atoms, 7×7×7 k-mesh): 26 to 30 s each on 16 vCPUs (AMD EPYC), summing to 1.9 min."]}}